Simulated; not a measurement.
{"formula": "RbV3F9", "space_group": "P6/mmm", "property": "plasma frequency and Fermi velocity", "method": {"name": "r²SCAN+U (U = 1 eV on V)", "program": "The DFT code and BoltzTraP2 26.3.1", "known_error": "In our tests on 28 metals, its plasma frequencies missed the measured ones by 13% in the median and were mostly too high, most of all in the magnets Fe and FeSn, at 1.7 and 2.6 times the measured."}, "notes": ["BoltzTraP2 interpolated the bands from 247 irreducible k-points. The sums over the Fermi surface are at 300 K, without spin–orbit coupling. The plasma frequency is Drude's, unscreened. All electrons are taken to have one mean free path λ, which isn't calculated. Correlations that make electrons heavier are left out.", "These figures depend on the U, and this method can leave a real Mott insulator metallic.", "These are the figures of the magnetic order that is given, and can change much with that order.", "The remaining notes are on the crystal's structure and ground state.", "r²SCAN+U can choose the wrong magnetic order, or give one to a crystal that really has none."], "caution": "The crystal's structure or ground state is in some doubt; see the notes after the results.", "structure": {"cell": {"a": 7.504, "c": 3.909}, "sites": [["Rb", "1a", 0, 0, 0], ["V", "3g", 0.5, 0, 0.5], ["F", "3f", 0.5, 0, 0], ["F", "6m", 0.2013, 0.4026, 0.5]], "relaxed_in": "r²SCAN+U (U = 1 eV on V)", "starting_structure": "a calculated one from the Alexandria database"}, "values": {"plasma_frequency_eV": 1.16, "rms_fermi_velocity_1e5_m_per_s": 1.54, "resistivity_times_mean_free_path_1e-16_ohm_m2": 65.2, "lowest_plasma_frequency_eV": 0.65, "highest_plasma_frequency_eV": 1.78, "resistivity_times_mean_free_path_along_best_axis_1e-16_ohm_m2": 28.5, "resistivity_times_mean_free_path_along_worst_axis_1e-16_ohm_m2": 184, "spin_polarisation_of_current_percent": 100}, "ground_state": {"method": "r²SCAN+U", "program": "dft", "energy_above_hull_meV_per_atom": 0, "magnetic_order": "ferromagnetic"}, "notes_on_the_results": {"notes": ["The plasma frequency is 0.65 eV in the ab plane and 1.78 along c, with a root mean square of 1.16.", "The resistivity times λ is 184 × 10⁻¹⁶ Ω m² in the ab plane and 28.5 along c, with a harmonic mean of 65.2.", "The mean plasma frequency is 1.16 eV for the majority spin and 0.00 eV for the minority spin, which add in squares. In these sums the two spins have 0.32 and 0.00 states per eV and atom. With one relaxation time, the current's spin polarisation is 100%, in favour of the majority spin.", "The remaining notes are on the crystal's structure and ground state.", "The crystal comes out as a metal with its U, which suits insulators: a U favours moments, and an order of charges or orbitals that would open a gap can be missed."]}, "run_times": {"this_property": ["r²SCAN+U single point with band energies, 5 runs (13 atoms, 784 k-points, spin-polarised): from 16 s (bands at 49 k-points) to 47 s (bands at 320 k-points) on 16 vCPUs, summing to 2.7 min.", "BoltzTraP2, band interpolation and Boltzmann transport, 3 runs (13 atoms, 4 bands): from 2 s (49 irreducible k-points) to 3 s (247 irreducible k-points) on 4 vCPUs (AMD EPYC), summing to 7 s.", "Together these used 43 vCPU-minutes."]}}